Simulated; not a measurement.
{"formula": "Bi2S3", "space_group": "Pnma", "property": "point defect", "of": {"defect": "Yb on Bi's site", "site": ["Bi", "4c", 0.0133, 0.25, 0.1743]}, "method": {"name": "r²SCAN+rVV10 supercell at one k-point, searched from several starting structures in PBEsol, corrected for its size, and set against HSE06's band edges", "program": "VASP 6.6.1, with our DFT code for the band edges and the permittivity, and pydefect 0.10.1 for the correction", "known_error": "Levels of a 4f shell weren't checked against measurement, but in r²SCAN Eu's lay 1.1 and 2.9 eV nearer the valence band, in two crystals, than an empirical model of spectra puts them; formation energies were 0.5 eV off for Schottky and Frenkel pairs, nearly all in halides, and a like calculation of neutral oxygen vacancies was 0.8 eV off."}, "notes": ["Charges from +3 to −1 were calculated, in a supercell of 60 atoms whose images lie 11.1 Å apart. There, at one mean-value k-point, away from Γ, VASP relaxed 15 defect structures with PBEsol, and then, with r²SCAN+rVV10, the best at each charge that the defect held. A relaxation stops, often at its first step in the second functional, once it is predicted to gain under 4 meV more in the first or 8 meV in the second, and that gain is counted. One that runs out of steps may have up to 50 meV left. The size correction (after Kumagai and Oba) uses a static permittivity of 19 to 95 by axis. Of two sites it is on the one that is lowest at a charge of −1, by 0.17 eV in PBEsol. Its other charges were started only there, and on another site its levels may differ.", "Only the nearest neighbours are listed, so longer bonds may be left out.", "The remaining notes are on the crystal's structure and ground state.", "Without spin–orbit coupling, the gap in r²SCAN+rVV10 of a compound of Pb, Bi or Po can be far wider than the real one, as it is in PbTe and Bi₂Te₃.", "With spin–orbit coupling a gap in r²SCAN+rVV10 is usually too narrow, so it needn't be nearer the real one than the gap without."], "caution": "Some of these results are doubtful; see the notes after them.", "structure": {"cell": {"a": 11.361, "b": 3.987, "c": 11.076}, "sites": [["Bi", "4c", 0.0133, 0.25, 0.1743], ["Bi", "4c", 0.3393, 0.25, 0.9672], ["S", "4c", 0.0491, 0.25, 0.6286], ["S", "4c", 0.2141, 0.25, 0.3067], ["S", "4c", 0.3784, 0.25, 0.5572]], "relaxed_in": "r²SCAN+rVV10", "starting_structure": "a measured one from the Crystallography Open Database"}, "values": {"stable_charges": null, "transition_levels": null, "formation_energy_with_fermi_level_at_valence_band_top_eV": null, "formation_energy_with_fermi_level_in_mid_gap_eV": null}, "ground_state": {"method": "r²SCAN+rVV10", "program": "our DFT code", "energy_above_hull_meV_per_atom": 0, "magnetic_order": "none"}, "notes_on_the_results": {"notes": ["The band edges are HSE06's, by our DFT code, 2.0 eV apart. Aligned by the mean electrostatic potential, HSE06's valence-band top lies 0.29 eV below r²SCAN+rVV10's, and its conduction-band bottom 0.09 eV above r²SCAN+rVV10's, whose gap is 1.60 eV with the supercell's settings. These values leave out spin–orbit coupling, which narrows the ground state's gap by 0.47 eV. Unless it is said below, a deep level stays put while those edges move, so its depth changes by that edge's shift.", "The defect's levels aren't settled, since at a charge of +3, +2 and +1 a run didn't finish or didn't settle.", "The study goes on without counting those runs of the defect, so none of the numbers below is settled. As the Fermi level rises through the gap, the defect's charge goes from +2 to 0, then −1. (+2/0) lies 0.82 eV above the valence-band top and 1.17 eV below the conduction-band bottom. It takes more than one electron at once (negative U), and there the charge +1 lies 0.44 eV higher. (0/−1) lies 1.29 eV above the valence-band top and 0.70 eV below the conduction-band bottom. A missing state could only deepen the acceptor level.", "At a charge of −1, it has 7 S at 2.80 to 3.23 Å, where Bi had 7 S at 2.68 to 3.41 Å. At a charge of 0, with one unpaired electron and 74% of the atoms' spin on one Yb, it has 7 S at 2.73 to 3.22 Å, where Bi had 7 S at 2.68 to 3.41 Å. At a charge of +2, with one unpaired electron and 74% of the atoms' spin on one Yb, it has 7 S at 2.71 to 2.89 Å, where Bi had 6 S at 2.68 to 3.04 Å, and lies 0.5 Å off the site, and one S atom has moved 0.9 Å off its site.", "Formation energy, not settled: 0.38 eV with the Fermi level in mid-gap (−1.25 eV at the valence-band top and −0.31 eV at the conduction-band bottom), under the conditions of growth that favour the defect most, with chemical potentials, counted from the elements at 0 K, of −5.32 eV for Yb and −1.13 eV for Bi, in equilibrium with elemental S and solid Yb₃S₄ (structure by analogy). Where the energy is below zero, the defect would form until it had moved the Fermi level.", "At a charge of −1 the defect can capture a hole from the valence-band top, which frees 1.29 eV. Its luminescence isn't settled, since its levels aren't, so these numbers are only for information. The atoms then move, by 2.1 amu^½ Å in mass-weighted distance, and give 0.21 eV to phonons, so the emission peaks at 1.08 eV. Of that relaxation, 0.11 eV is the correction for the cell's size, mostly for the ions' polarisation beyond it. The motion and its forces are only those within the cell. By the forces that set off that motion, the phonons' mean energy is 19 meV, and so the Huang–Rhys factor is 11. That makes the band 0.15 eV wide at half its height in the cold, and 0.25 eV at 300 K. The two states' parabolas cross 1.4 eV up, which is the classical barrier to capture without light. Any error in HSE06's gap passes into these energies.", "At a charge of +3, +2 and +1 at least one starting structure didn't settle, or rearranged the whole cell, and is left out. Where Yb has a partly filled d or f shell, its levels are less sure, since r²SCAN misplaces such a shell. Spin–orbit coupling is left out, though it is strong in the f shell of Yb.", "The remaining notes are on the crystal's structure and ground state.", "Only estimates put some other structures of this formula higher, so one may still be lower. They rest partly on a stored DFT result in ABINIT's r²SCAN, shifted by a fit to the scale of our DFT code's r²SCAN+rVV10, and partly on a structure that a learned potential relaxed, and DFT didn't."]}, "run_times": {"this_property": ["Our DFT code, r²SCAN single point, 2 runs (20 atoms): 8 s (20 k-points) and 15 s (90 k-points) on 4 vCPUs (AMD EPYC).", "Our DFT code, r²SCAN single point with band energies, 3 runs (20 atoms, 20 k-points): from 5 s (bands at 22 k-points) to 7 s (bands at 44 k-points) on 16 vCPUs (AMD EPYC), summing to 19 s.", "Our DFT code, r²SCAN single point with band energies, 3 runs (20 atoms): from 9 s (20 k-points, bands at 10 k-points) to 18 s (48 k-points, bands at 4 k-points) on 4 vCPUs (AMD EPYC), summing to 36 s.", "Our DFT code, HSE06 single point with band energies (20 atoms, 24 k-points, bands at 5 k-points): 73 s on 32 vCPUs (AMD EPYC).", "Our DFT code, r²SCAN DFPT Γ-point phonons, permittivity and Born charges with their ground state (20 atoms, 32 k-points, 108-point k-mesh for the density and further k-points of its own for the field's response): 1.8 min on 16 vCPUs (AMD EPYC).", "pydefect, finite-size charge corrections, 14 runs: 2 to 3 s each on 4 vCPUs (Intel Xeon), summing to 30 s.", "Its runs, timed or not, include those on the perfect crystal, and any on an element, but not those behind its hull of competing phases."]}}